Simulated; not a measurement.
{"formula": "CoNiIr2", "space_group": "I-4m2", "property": "orbital make-up of the electronic states", "method": {"name": "r²SCAN, with Löwdin's projections of the states", "program": "our DFT code", "known_error": "In our tests on 61 crystals, our DFT code and VASP agreed within 0.05 eV on a centre and 1 point on a share nine times in ten, but another choice of orbitals often changes a share by 10 to 60% of itself, and typically moves a centre by 0.1 eV, or by 0.3 for an early metal's d and 0.7 for a metal's p."}, "notes": ["Our DFT code projects the states on free atoms' orbitals, made orthogonal by Löwdin's method, and our own script averages over energy, so counts and shares are approximate.", "A shell's centre is the mean energy of the middle 80% of its filled states, over all its element's atoms, and its marks are the means around their 10% and 90% points. Its count includes its share of the bonds, so a formally empty shell has one too.", "Energies are from the Fermi level, and states are counted down to −12 eV. A shell may have gaps between its marks, so its centre is a mean and needn't be a level. Weight in a distant band can pull a mark far out, and the centre too.", "Densities of states are of both spins, and are converged to about 5%, except beside narrow peaks and in dips. Those at the Fermi level are averaged over about 0.1 eV, so beside a steep edge they take in its tail.", "The rest of the states lies in shells that aren't named, such as most elements' outer s, or in no orbital, as between the atoms. Most metals' empty p shells aren't projected on, so their neighbours' counts and shares take in part of that weight.", "These states are calculated without spin–orbit coupling, which would split Ir 5d.", "The remaining notes are on the crystal's structure and ground state.", "r²SCAN puts the magnetic metals Cr, Fe and Co too low in energy beside many of their compounds, so one that has been made can seem unstable, most of all where that element is among its competing phases.", "r²SCAN can give a metal moments that are too large, or that the real one lacks, and can choose the wrong order."], "structure": {"cell": {"a": 3.661, "c": 7.478}, "sites": [["Co", "2a", 0, 0, 0], ["Ni", "2c", 0, 0.5, 0.25], ["Ir", "2b", 0, 0, 0.5], ["Ir", "2d", 0, 0.5, 0.75]], "relaxed_in": "r²SCAN", "starting_structure": "a calculated one from the Alexandria database"}, "values": {"filled_shells": {"Co 3d": {"electrons_per_atom": 7.7, "centre_eV": -2.67, "lower_mark_eV": -5.3, "upper_mark_eV": -0.5}, "Ni 3d": {"electrons_per_atom": 8.8, "centre_eV": -2.17, "lower_mark_eV": -4.5, "upper_mark_eV": -0.7}, "Ir 5d": {"electrons_per_atom": 7.9, "centre_eV": -3.89, "lower_mark_eV": -6.3, "upper_mark_eV": -0.9}}, "states_at_the_fermi_level_per_eV_per_atom": 0.73, "mean_states_per_eV_per_atom_in_ranges_from_the_fermi_level": {"−1.5 to 0 eV": 1.32, "−0.3 to 0 eV": 0.97, "0 to 0.3 eV": 0.96, "0 to 1.5 eV": 0.99}, "shares_at_the_fermi_level_percent": {"Ir 5d": 38, "Co 3d": 34, "Ni 3d": 23, "the rest": 5}, "states_at_the_fermi_level_per_eV_per_atom_of_its_element": {"Co 3d": 0.99, "Ni 3d": 0.66, "Ir 5d": 0.56}}, "ground_state": {"method": "r²SCAN", "program": "our DFT code", "energy_above_hull_meV_per_atom": 35, "magnetic_order": "antiferromagnetic"}, "repeats": [{"of": "the analysis of the shells", "report": ["Our own script projected VASP's r²SCAN states of our DFT code's structure on free atoms' orbitals, made orthogonal by Löwdin's method, so counts and shares are approximate.", "Filled states per atom, of the shells that this analysis covers, with their centre, and in brackets their mean energies around the 10% and the 90% mark: Co 3d, 7.7 electrons at −2.67 eV (−5.29 to −0.52); Ni 3d, 8.8 electrons at −2.15 eV (−4.50 to −0.73); Ir 5d, 7.9 electrons at −3.88 eV (−6.30 to −0.90).", "Energies are from the Fermi level, and states are counted down to −12 eV. A shell may have gaps between its marks, and a little weight in a distant band can pull either one far out."]}, {"of": "the analysis of the Fermi level", "report": ["Our own script projected VASP's r²SCAN states of our DFT code's structure on free atoms' orbitals, made orthogonal by Löwdin's method, so counts and shares are approximate.", "States at the Fermi level, per eV and per atom of each element: Co 3d 0.983, Ni 3d 0.661 and Ir 5d 0.559. So the states there are 34% Co 3d, 23% Ni 3d, 38% Ir 5d and 5% in other orbitals.", "All the states, of both spins, per eV and atom: 0.727 at the Fermi level. Below it they average 0.970 over 0.3 eV and 1.327 over 1.5 eV, and above it 0.945 and 0.988.", "Within 1.5 eV of the Fermi level, and averaged over about 0.1 eV, that density is highest (1.78) at −1.45 eV. It is lowest (0.41) at the upper end of that range."]}], "notes_on_the_results": {"notes": ["Within 1.5 eV of the Fermi level the density of states, per eV and atom and averaged over about 0.1 eV, is highest (1.78) at −1.45 eV. Within 1.5 eV of the Fermi level it is lowest (0.41) at the upper end of that range."]}, "run_times": {"this_property": ["Our DFT code, r²SCAN single point with density of states (8 atoms, 11×11×11 k-mesh, 20×20×20 k-mesh for the density of states, spin-polarised): 4.2 min on 16 vCPUs (AMD EPYC)."]}}